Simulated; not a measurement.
{"formula": "Sr2MnNbO6", "space_group": "C2/m", "property": "electronic permittivity and Born charges", "method": {"name": "HSE06 perturbation theory, with the ions held, on the structure from r²SCAN+U (U = 1.7 eV on Mn), in its magnetic order", "program": "dft", "known_error": "In our tests of HSE06 on 15 magnetic insulators, beside four in which it gave no value or didn't finish, the electronic permittivity was typically 6% from the measured one, and no crystal's mean error was much over 10%, except in two compounds of Eu, whose values were 20 and 51% too high."}, "notes": ["The indices and the reflectance, at normal incidence, hold well below the gap and above the vibrations, and the polarisability is by Clausius and Mossotti's relation. A single permittivity is a mean over directions, and the single index and the reflectance follow from the mean electronic permittivity. The principal indices are listed lowest first, and the birefringence is their spread.", "Tensors have x along a and y in the plane of a and b, and a Born tensor is that of the atom at its site's listed position, with a row for each direction of the field. An element's sites are numbered in the structure's order.", "The remaining notes are on the crystal's structure and ground state.", "In our tests on oxides, the gap in r²SCAN with a U missed measured ones by 0.5 eV on average, and was about as often too wide as too narrow.", "r²SCAN+U can choose the wrong magnetic order, or give one to a crystal that really has none."], "caution": "Some of these results are doubtful; see the notes after them.", "structure": {"cell": {"a": 7.74, "b": 7.836, "c": 5.644, "beta": 132.85}, "sites": [["Sr", "4g", 0, 0.2473, 0], ["Mn", "2c", 0, 0, 0.5], ["Nb", "2d", 0, 0.5, 0.5], ["O", "4h", 0, 0.2463, 0.5], ["O", "4i", 0.2093, 0, 0.4276], ["O", "4i", 0.3013, 0, 0.0305]], "relaxed_in": "r²SCAN+U (U = 1.7 eV on Mn)", "starting_structure": "a calculated one from the Materials Project"}, "values": {"electronic_permittivity": 4.7, "refractive_index": 2.17, "principal_refractive_indices": [2.08, 2.204, 2.216], "birefringence": 0.136, "reflectance_below_the_gap": 0.136, "electronic_polarisability_Å3_per_formula_unit": 16.5, "electronic_permittivity_tensor": [[4.85, 0, -0.06], [0, 4.91, 0], [-0.06, 0, 4.33]], "born_charges_e": [{"site": "Sr", "mean": 2.54, "tensor": [[2.47, 0, 0], [0, 2.61, 0], [-0.07, 0, 2.53]]}, {"site": "Mn", "mean": 4.25, "tensor": [[4.6, 0, -0.43], [0, 4.63, 0], [0.11, 0, 3.52]]}, {"site": "Nb", "mean": 7.31, "tensor": [[7.53, 0, 0.4], [0, 7.59, 0], [-0.12, 0, 6.82]]}, {"site": "O1", "mean": -2.79, "tensor": [[-1.61, 0, 0.01], [0, -5.07, 0], [-0.03, 0, -1.7]]}, {"site": "O2", "mean": -2.8, "tensor": [[-4.99, 0, -0.22], [0, -1.67, 0], [-0.14, 0, -1.73]]}, {"site": "O3", "mean": -2.73, "tensor": [[-1.94, 0, 0.23], [0, -1.98, 0], [0.25, 0, -4.27]]}]}, "ground_state": {"method": "r²SCAN+U", "program": "dft", "energy_above_hull_meV_per_atom": 0, "magnetic_order": "antiferromagnetic"}, "notes_on_the_results": {"notes": ["Where the gap without exact exchange is narrow or closed, as it is here, HSE06's electronic permittivity can be far off.", "The structure's stability wasn't tested in HSE06. In r²SCAN+U a vibration at Γ is imaginary, at 46i cm⁻¹."]}, "run_times": {"this_property": ["HSE06 single point (20 atoms, 32 k-points, spin-polarised): 4.0 min on 16 vCPUs (AMD EPYC).", "HSE06 DFPT permittivity and Born charges with their ground state (20 atoms, 32 k-points, further k-points of its own for the field's response, spin-polarised): 5.3 min on 32 vCPUs (AMD EPYC).", "Together these used 3.9 vCPU-hours."]}}